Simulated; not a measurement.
{"formula": "LiMn2Cr3O8", "space_group": "R3m", "property": "relaxed structure and formation energy", "method": {"name": "r²SCAN+U (U = 1.7 eV on Mn and 1 eV on Cr)", "program": "dft", "known_error": "On oxides and halides with a U in our tests, it missed measured formation enthalpies by 0.03 eV per atom and volumes by 1% on average. Its competing phases and elements may have used any of our builds. Put on one zero, their energies agreed within 0.13 meV per atom in nine of ten, but about one magnetic run in fifty ended in another state."}, "notes": ["A learned potential took the relaxation's first steps, and DFT finished it. No distortion of lower symmetry was looked for, except any that an order of spins or orbitals brings, so the crystal may be unstable against one.", "The hull is built from a list of measured and predicted phases of these elements, in the same method. Most of those were relaxed by a learned potential and then loosely by DFT, which in a few left the potential's cell as it was.", "The energies of the metals with a U, and of O₂, F₂ and Cl₂, each have a shift that is fitted to measured formation enthalpies.", "A label such as Mn1 counts that element's sites, in the structure's order.", "The formation energy is relative to bcc Li, Mn's fitted energy, Cr's fitted energy and O₂'s fitted energy.", "Our list of phases has no other structure of this formula, so none was compared.", "In our tests on oxides, the gap in r²SCAN with a U missed measured ones by 0.5 eV on average, and was about as often too wide as too narrow.", "r²SCAN+U can choose the wrong magnetic order, or give one to a crystal that really has none."], "values": {"formation_energy_eV_per_atom": -2.277, "energy_above_hull_meV_per_atom": 7, "band_gap_eV": 1.12, "gap_is_direct": true, "least_direct_gap_eV": 1.12, "density_g_per_cm3": 4.58, "volume_Å3_per_atom": 10.38, "magnetic_order": "ferrimagnetic", "kind_of_order_is_decided_in_this_method": true, "net_moment_μB_per_formula_unit": 7.0, "dimensions_of_bonding": 3, "is_polar": true, "nearest_neighbours_Å": {"Mn–O": 1.91, "Li–O": 1.92, "Cr–O": 1.97}, "neighbours": {"Li": "4 O (1 at 1.92 and 3 at 2.03 Å) [LiO₄ tetrahedron]", "Mn1": "4 O (1 at 1.99 and 3 at 2.03 Å) [MnO₄ tetrahedron]", "Mn2": "6 O (3 at 1.91 and 3 at 1.94 Å) [MnO₆ octahedron, angles 84 to 95°]", "Cr": "6 O (1 at 1.97, 3 at 1.99 and 2 at 2.01 Å) [CrO₆ octahedron, angles 80 to 99°]", "O1": "3 Cr at 1.99 Å and 1 Mn at 1.99 Å", "O2": "1 Li at 1.92 Å and 3 Cr at 1.97 Å", "O3": "1 Mn at 1.91 Å, 2 Cr at 1.99 Å and 1 Li at 2.03 Å", "O4": "2 Mn at 1.94 and 2.03 Å and 2 Cr at 2.01 Å"}, "shortest_distances_of_other_pairs_Å": {"Mn–Cr": 2.91, "Cr–Cr": 2.93, "Li–Cr": 3.38, "Li–Mn": 3.46, "Mn–Mn": 3.47}, "lowest_mixture_of_other_formulas": [{"formula": "MnCr2O4", "space_group": "Fd-3m", "share_of_atoms": 0.5, "formation_energy_eV_per_atom": -2.337, "structure_is_from": "the Materials Project"}, {"formula": "LiMnCrO4", "space_group": "Imma", "share_of_atoms": 0.5, "formation_energy_eV_per_atom": -2.232, "structure_is_from": "the Materials Project"}], "energy_above_that_mixture_meV_per_atom": 7}, "structure": {"cell": {"a": 5.925, "c": 14.341}, "sites": [["Li", "3a", 0, 0, 0], ["Mn", "3a", 0, 0, 0.2558], ["Mn", "3a", 0, 0, 0.6314], ["Cr", "9b", 0.1684, 0.8316, 0.4628], ["O", "3a", 0, 0, 0.3944], ["O", "3a", 0, 0, 0.866], ["O", "9b", 0.1462, 0.8538, 0.7135], ["O", "9b", 0.1877, 0.8123, 0.2116]], "relaxed_in": "r²SCAN+U (U = 1.7 eV on Mn and 1 eV on Cr)", "before_relaxation": {"source": "a calculated one from the Alexandria database", "space_group": "R3m", "cell": {"a": 6.025, "c": 14.656}, "sites": [["Li", "3a", 0, 0, 0], ["Mn", "3a", 0, 0, 0.2565], ["Mn", "3a", 0, 0, 0.6315], ["Cr", "9b", 0.1686, 0.8314, 0.4627], ["O", "3a", 0, 0, 0.3944], ["O", "3a", 0, 0, 0.8659], ["O", "9b", 0.1468, 0.8532, 0.714], ["O", "9b", 0.1866, 0.8134, 0.2112]]}}, "notes_on_the_results": {"notes": ["Through its 4 O, Li shares corners with 3 Mn and 9 Cr. Through its 4 O, Mn1 shares corners with 3 Mn (Mn–O–Mn 122°) and 9 Cr. Through its 6 O, Mn2 shares edges with 6 Cr, and corners with 3 Li and 3 Mn (Mn–O–Mn 122°). Through its 6 O, Cr shares edges with 2 Mn and 4 Cr, and corners with 3 Li and 3 Mn.", "The relaxed crystal is itself among the listed phases, one from Alexandria.", "Occupations of the d shells' natural orbitals, out of 1 for each spin, with U = 1 eV on Cr and 1.7 eV on Mn: Mn1, majority 0.99 × 2, 0.98 × 3 and minority 0.09, 0.08 × 2, 0.03 × 2; Mn2, majority 1.00 × 3, 0.51 × 2 and minority 0.31 × 2, 0.12, 0.11 × 2; Cr, majority 0.98 × 2, 0.97, 0.32, 0.30 and minority 0.25, 0.24, 0.10, 0.09, 0.08.", "The band gap is direct, at the zone-boundary point k = (0, 0.5, 1). Both edges of the gap belong to the majority spin. Here k is in the reciprocal axes of the conventional cell."]}, "run_times": {"relaxation_and_ground_state": ["The learned potential PET-OMat, first guess at the structure, which DFT may not use (14 atoms): 12 s on 4 vCPUs (AMD EPYC).", "r²SCAN+U single point, 15 runs (spin-polarised): from 10 s (14 atoms, 4×4×4 k-mesh) to 57 s (14 atoms, 7×7×7 k-mesh) on 4 vCPUs, summing to 6.5 min.", "r²SCAN+U single point, 3 runs (14 atoms, spin-polarised): from 13 s (300 k-points) to 25 s (400 k-points) on 16 vCPUs, summing to 56 s.", "r²SCAN+U relaxation, 2 runs (14 atoms, 5×5×5 k-mesh, spin-polarised, 6 steps): 9 to 23 s each on 16 vCPUs.", "r²SCAN+U relaxation (14 atoms, 4×4×4 k-mesh, spin-polarised, 5 steps): 37 s on 4 vCPUs (Intel Xeon).", "r²SCAN+U single point with band energies, 3 runs (14 atoms, 7×7×7 k-mesh, spin-polarised): from 14 s (bands at 61 k-points) to 33 s (bands at 18 k-points) on 16 vCPUs, summing to 68 s.", "Together these used 71 vCPU-minutes."]}}